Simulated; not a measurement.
{"formula": "KSr2NpO5", "space_group": "Immm", "property": "electric field gradients and quadrupole couplings", "method": {"name": "r²SCAN+U (U = 1 eV on Np)", "program": "dft", "known_error": "In our tests on 74 crystals, none a known magnet or with a U, 83 quadrupole couplings lay typically 10% from the measured ones, but small ones can be far off, and in four salts with nearly degenerate d orbitals Fe's Mössbauer splittings were mostly 1.6 to 3 times too large."}, "notes": ["The gradients are for atoms at rest. Vzz is the tensor's principal value of largest size. A coupling is the size of eQVzz/h, for the isotope's tabulated quadrupole moment Q (Stone, IAEA, INDC(NDS)-0833, 2021). A site's number counts its element's sites in the structure's order.", "Spin–orbit coupling is left out, which can move the gradients at and beside Np. In our tests it moved some heavy elements' by next to nothing, and Bi's in Bi₂Se₃ by over half.", "The gradients are those of the magnetic state, whose order, uneven filling of the orbitals or slight distortion can give a site a gradient or an asymmetry that the structure's symmetry forbids. Where it makes a site's atoms differ, the largest is given. An NQR line leaves out the hyperfine field of that order, which would split it.", "The remaining notes are on the crystal's structure and ground state.", "The ground state's moments on neptunium are the spins alone, without the orbital moments that spin–orbit coupling brings. The real moments on neptunium, and their order, may be quite different, or they may vanish.", "With spin–orbit coupling a gap in r²SCAN+U is usually too narrow, so it needn't be nearer the real one than the gap without.", "r²SCAN+U can choose the wrong magnetic order, or give one to a crystal that really has none."], "caution": "Some of these results are doubtful; see the notes after them.", "values": {"sites": {"K": {"Vzz_1e21_V_per_m2": 2.51, "asymmetry": 0.04, "Vzz_axis": "along c", "isotope": "39K", "quadrupole_coupling_size_MHz": 3.65, "highest_NQR_line_MHz": 1.83}, "Sr": {"Vzz_1e21_V_per_m2": 6.52, "asymmetry": 0.67, "isotope": "87Sr", "quadrupole_coupling_size_MHz": 48.1, "highest_NQR_line_MHz": 7.72}, "Np": {"Vzz_1e21_V_per_m2": null}, "O1": {"Vzz_1e21_V_per_m2": -1.05, "asymmetry": 0.43, "isotope": "17O", "quadrupole_coupling_size_MHz": 0.652, "highest_NQR_line_MHz": 0.189}, "O2": {"Vzz_1e21_V_per_m2": 1.38, "asymmetry": 0.93, "isotope": "17O", "quadrupole_coupling_size_MHz": 0.854, "highest_NQR_line_MHz": 0.229}}}, "structure": {"cell": {"a": 4.349, "b": 6.252, "c": 11.767}, "sites": [["K", "2a", 0, 0, 0], ["Sr", "4j", 0.5, 0, 0.2789], ["Np", "2c", 0.5, 0.5, 0], ["O", "2d", 0.5, 0, 0.5], ["O", "8l", 0, 0.2226, 0.3637]], "relaxed_in": "r²SCAN+U (U = 1 eV on Np)", "starting_structure": "a calculated one from the Alexandria database"}, "ground_state": {"method": "r²SCAN+U", "program": "dft", "energy_above_hull_meV_per_atom": 55, "magnetic_order": "antiferromagnetic"}, "notes_on_the_results": {"notes": ["In 10²¹ V/m², Vzz comes out as +21.2 (asymmetry 0.16) at Np. That isn't given as a value, since the f shell may be partly filled, and this calculation can't be relied on for which of its orbitals are filled.", "Where the asymmetry is near 1, Vzz's sign and axis say little.", "The remaining notes are on the crystal's structure and ground state.", "The electrons with a U may settle in several states, and this is the lowest that a search found in this cell."]}, "run_times": {"this_property": ["r²SCAN+U single point with electric field gradients (18 atoms, 144 k-points, spin-polarised): 27 s on 16 vCPUs (Intel Xeon)."]}}